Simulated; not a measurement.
{"formula": "LiTaO3", "space_group": "R3c", "property": "a dopant's or impurity's charge states, levels and formation energy", "of": {"defect": "Er on Ta's site"}, "series": ["Guests on Ta's site in LiTaO3 (R3c)", "Er on Ta's site in different crystals"], "results": {"r²SCAN": {"method": {"name": "r²SCAN supercell at one k-point, searched from several starting structures in PBEsol, corrected for its size, and set against HSE06's band edges, with the energies of the states that are stable or nearly so from a larger supercell of 190 atoms, with the 4f electrons of Er held in the core, as many as Er³⁺ has", "program": "VASP 6.6.1 for the supercells and the alignment of the band edges, and our DFT code for the host's permittivities, gap in HSE06 and competing phases, with our own scripts for the search, the relaxations and the size correction", "known_error": "As it's run here, against 16 measured levels of s and p elements on a site (12 in Si or Ge), this method was 0.09 eV off on average, or 7% of the gap (34% at worst), where guessing mid-gap is 31% off. That passed our mark. It gave no value for 2 more. The tests of the method as it's run here weren't blind: the calculation, and our rules for which values count, were refined after results on those cases had been seen, though nothing was fitted to them. Any level at which the 4f shell of Er gains or loses an electron is missing, and so is any charge that needs one. Localised holes have come out as much as 0.8 eV too deep, which for Zn in Ga₂O₃ was 108% of the measured depth. Formation energies were checked only for 8 interstitial 3d metals in Si, and were 0.43 eV (16%) from measured ones on average, and mostly too low.", "formation_energies": "They are VASP's, all raised by 0.47 eV, which is our DFT code's difference from it on single points at a charge of −2, each with its own elements. That is because VASP's PAW files here are lighter. At a charge of +2 the shifted energy still lies about 0.14 eV above our DFT code's. The codes' difference can change with the guest's valence and bonds, so at another charge most of that shift may not apply."}, "values": {"host_band_gap_in_HSE06_eV": 5.44, "stable_charges": [2, -1, -2], "further_charges_may_be_stable": true, "transition_levels": [{"charges": "+2/-1", "rests_on": "the carrier's orbital in the distorted cell without it, which avoids self-interaction", "above_valence_band_eV": 1.14, "below_conduction_band_eV": 4.3}, {"charges": "-1/-2", "rests_on": "the carrier's orbital in the distorted cell without it, which avoids self-interaction", "above_valence_band_eV": 1.33, "below_conduction_band_eV": 4.11, "kind": "hole localised at the defect"}], "formation_energy_with_fermi_level_at_valence_band_top_eV": {"+2": 2.18, "+1": 3.57, "-1": 5.58, "-2": 6.92}, "formation_energy_with_fermi_level_in_mid_gap_eV": 1.48, "growth_for_these_energies": {"favours_the_defect": "most", "chemical_potentials_from_elements_at_0_K_eV": {"Er": -8.35, "Ta": -8.49}, "in_equilibrium_with": ["O₂ gas at 1000 K and 1 bar", "solid Li₃TaO₄ (structure from our own calculations)", "solid ErTaO₄ from the Materials Project"]}, "unpaired_electrons_outside_4f_shells": {"+2": 0, "-1": 1, "-2": 0}, "capture_of_a_carrier": {"charge_before": 2, "captures": "electron", "zero_phonon_line_eV": 4.04, "relaxation_energy_eV": 3.44, "mean_phonon_energy_meV": 47, "huang_rhys_factor": 73.7, "classical_barrier_to_nonradiative_capture_eV": 0.03, "emission_peak_if_radiative_eV": null, "emission_width_at_300_K_eV": null}}, "bader_charges": {"method": "Bader's partition of r²SCAN's density in our DFT code, on VASP's structures and spins, in units of e. They are usually much smaller than formal charges.", "by_the_cell's_charge": {"+2": {"guest": 2.2, "atom_that_it_replaces": 3.05, "nearest_neighbours": [{"element": "O", "count": 6, "mean_charge": -1.02, "in_the_perfect_crystal": -1.32}]}, "−2": {"guest": 2.2, "atom_that_it_replaces": 3.05, "nearest_neighbours": [{"element": "O", "count": 6, "mean_charge": -1.34, "in_the_perfect_crystal": -1.32}]}}}, "second_code": {"method": "Our DFT code repeated the stable states in r²SCAN as single points on VASP's structures and spins, with its own PAW files and its own energies of the elements. It then searched each for a lower electronic state, with the spin free and the atoms held. The structures, the band edges, any change in a larger supercell and any hydrogen-like estimate are taken from the first calculation, so those aren't checked. For a localised carrier only the closed shell at its structure was repeated, since its energy is taken from that.", "levels_above_valence_band": {"(+2/−1)": {"VASP_eV": 1.14, "dft_eV": 1.19, "difference_as_percent_of_the_gap": 1.0}, "(−1/−2)": {"VASP_eV": 1.33, "dft_eV": 1.31, "difference_as_percent_of_the_gap": -0.3}}, "formation_energy_from_the_elements_in_mid_gap": {"VASP_eV": 1.15, "dft_eV": 1.62, "difference_as_percent": 41.1}, "search_by_charge": {"+2": "It found no state more than 0.05 eV lower.", "−2": "It found no state more than 0.05 eV lower."}}}, "HSE06": {"method": {"name": "HSE06 supercell at one k-point, with the atoms relaxed from where r²SCAN left them after a search in PBEsol, and also from where the other hybrid did, and corrected for its size, with r²SCAN's changes of energy in a larger supercell of 190 atoms, with the 4f electrons of Er held in the core, as many as Er³⁺ has", "program": "Our DFT code, after the semilocal runs in VASP 6.6.1, with our own scripts for the search, the relaxations and the size correction", "known_error": "As it's run here, against 18 measured levels of s and p elements on a site (13 in Si or Ge), this method was 0.08 eV off on average, or 9% of the gap (36% at worst), and mostly too high, where guessing mid-gap is 32% off. That passed our mark. The tests of the method as it's run here weren't blind: the calculation, and our rules for which values count, were refined after results on those cases had been seen, though nothing was fitted to them. Any level at which the 4f shell of Er gains or loses an electron is missing, and so is any charge that needs one. It usually binds a localised hole less deeply than the study in r²SCAN does."}, "values": {"host_band_gap_eV": 5.43, "stable_charges": [3, 2, -2], "further_charges_may_be_stable": true, "transition_levels": [{"charges": "+3/+2", "above_valence_band_eV": 0.91, "below_conduction_band_eV": 4.52}, {"charges": "+2/-2", "above_valence_band_eV": 1.32, "below_conduction_band_eV": 4.1}]}}, "DD-RSH-CAM": {"method": {"name": "DD-RSH-CAM supercell at one k-point, with the atoms relaxed from where r²SCAN left them after a search in PBEsol, and also from where the other hybrid did, and corrected for its size, with r²SCAN's changes of energy in a larger supercell of 190 atoms, with the 4f electrons of Er held in the core, as many as Er³⁺ has", "program": "Our DFT code, after the semilocal runs in VASP 6.6.1, with our own scripts for the search, the relaxations and the size correction", "known_error": "As it's run here, against 16 measured levels of s and p elements on a site (13 in Si or Ge), this method was 0.10 eV off on average, or 10% of the gap (42% at worst), and mostly too high, where guessing mid-gap is 31% off. That passed our mark. It gave no value for 2 more. The tests of the method as it's run here weren't blind: the calculation, and our rules for which values count, were refined after results on those cases had been seen, though nothing was fitted to them. Any level at which the 4f shell of Er gains or loses an electron is missing, and so is any charge that needs one. Localised holes have come out over 1 eV too deep, which for Li in MgO is over 150% of the measured depth."}, "values": {"host_band_gap_eV": 6.54, "stable_charges": [3, 2, -1, -2], "further_charges_may_be_stable": true, "transition_levels": [{"charges": "+3/+2", "above_valence_band_eV": 1.95, "below_conduction_band_eV": 4.6}, {"charges": "+2/-1", "above_valence_band_eV": 2.13, "below_conduction_band_eV": 4.41}, {"charges": "-1/-2", "above_valence_band_eV": 2.14, "below_conduction_band_eV": 4.41}]}}}, "formation_energy_from_the_elements_in_mid_gap": {"about": "The guest comes from its element at 0 K, and any atom that it replaces returns to its own, so no compound limits their chemical potentials. The Fermi level is in the middle of HSE06's gap, and each method has its own lowest charge there. The elements have r²SCAN's structures and magnetic orders in each method, but for weak moments and moves worth under 0.05 eV, and any change that r²SCAN found in a larger supercell is added in each. Unless it's noted otherwise, the r²SCAN and rev-vdW-DF2 values are VASP's, shifted by our DFT code's difference from it on single points in r²SCAN. The HSE06 value comes from the same code and supercells as its levels, with no dispersion forces. The rev-vdW-DF2 value comes from single points in VASP on r²SCAN's structures and spins, at each charge within 0.5 eV of the lowest in r²SCAN. HSE06's and rev-vdW-DF2's formation energies haven't been checked against measurements. HSE06's value rests on elemental Ta, and a hybrid is poorly suited to a metal with partly filled d bands. The shift of VASP's values is 0.47 eV upwards. The 4f electrons of Er are held in the core, in the metal too, which may move all these values alike by some tenths of an eV.", "r²SCAN": {"program": "VASP, shifted towards our DFT code", "charge": -2, "energy_eV": 1.62}, "HSE06": {"program": "our DFT code", "charge": -2, "energy_eV": 1.78, "by_charge_with_fermi_level_at_valence_band_top_eV": {"+3": 1.0, "+2": 1.91, "−2": 7.21}}, "rev-vdW-DF2": {"program": "VASP, shifted towards our DFT code", "charge": -2, "energy_eV": 1.61}, "agreement": {"on_the_sign": "they agree", "spread_eV": 0.17, "spread_as_percent_of_the_mean_size": 10}}, "explaining_quantities": {"about": "These are for the first supercell, and the charges that came out stable, except those whose energy is only an estimate. Each functional relaxes from the last one's structure, and stops once it's predicted to gain under 8 meV more (16 in r²SCAN, after its first step), so distances may be a few hundredths of an Å off its own minimum, or still the last one's. One k-point can split bonds that should be equal, by as much as 6% for a soft centre in a narrow gap, and so a splitting of that size doesn't show a real distortion. A guest's move off its site may be false too. Orbitals are Kohn–Sham ones at the supercell's one k-point, which misses the band edges, and count from that functional's own valence-band top with no correction for the cell's charge, so they aren't transition levels. The nearest atoms needn't all be bonded.", "host_band_edges_on_r²SCAN's_structure_with_the_mean_potentials_aligned": {"r²SCAN": {"valence_band_top_eV": 0.0}, "HSE06": {"valence_band_top_eV": -0.72, "conduction_band_bottom_eV": 4.71}}, "host_static_permittivity_in_r²SCAN_principal_values": [34.2, 39.5, 39.5], "r²SCAN": {"moments_and_shares": "within VASP's atomic spheres", "nearest_atoms_of_the_replaced_atom_Å": {"O": [1.92, 1.92, 1.92, 2.06, 2.07, 2.07]}, "by_charge": {"+2": {"nearest_atoms_Å": {"O": [2.08, 2.08, 2.13, 2.21, 2.33, 2.48]}, "guest_off_its_site_Å": 0.11, "largest_move_of_a_host_atom_Å": 2.01, "the_cell's_moment_μB": 0, "highest_filled_orbital": {"eV": 0.08, "percent_on_the_guest": 1}, "lowest_empty_orbital": {"eV": 3.7, "percent_on_the_guest": 4}}, "-1": {"nearest_atoms_Å": {"O": [2.11, 2.12, 2.17, 2.21, 2.21, 2.22]}, "guest_off_its_site_Å": 0.05, "largest_move_of_a_host_atom_Å": 0.31, "percent_of_the_trapped_carrier_on_the_guest": 6}, "-2": {"nearest_atoms_Å": {"O": [2.12, 2.13, 2.13, 2.23, 2.23, 2.24]}, "guest_off_its_site_Å": 0.03, "largest_move_of_a_host_atom_Å": 0.24, "the_cell's_moment_μB": 0, "highest_filled_orbital": {"eV": 0.08, "percent_on_the_guest": 4}, "lowest_empty_orbital": {"eV": 4.39, "percent_on_the_guest": 0}}}}, "HSE06": {"moments_and_shares": "Hirshfeld's and Voronoi's, in our DFT code", "nearest_atoms_of_the_replaced_atom_Å": {"O": [1.91, 1.91, 1.91, 2.06, 2.06, 2.07]}, "by_charge": {"+4": {"is_settled": false, "nearest_atoms_Å": {"O": [2.05, 2.11, 2.17, 2.28, 2.35, 2.57]}, "guest_off_its_site_Å": 0.18, "largest_move_of_a_host_atom_Å": 1.84, "the_cell's_moment_μB": 2, "moment_on_the_guest_μB": 0.02, "highest_filled_orbital": {"eV": 0.02, "percent_on_the_guest": 0}, "lowest_empty_orbital": {"eV": 2.31, "percent_on_the_guest": 1}}, "+3": {"nearest_atoms_Å": {"O": [2.08, 2.08, 2.15, 2.28, 2.33, 2.51]}, "guest_off_its_site_Å": 0.14, "largest_move_of_a_host_atom_Å": 2.05, "the_cell's_moment_μB": 1, "moment_on_the_guest_μB": 0.01, "highest_filled_orbital": {"eV": 0.0, "percent_on_the_guest": 1}, "lowest_empty_orbital": {"eV": 2.43, "percent_on_the_guest": 2}}, "+2": {"nearest_atoms_Å": {"O": [2.09, 2.1, 2.15, 2.22, 2.34, 2.51]}, "guest_off_its_site_Å": 0.11, "largest_move_of_a_host_atom_Å": 2.05, "the_cell's_moment_μB": 0, "highest_filled_orbital": {"eV": 0.09, "percent_on_the_guest": 0}, "lowest_empty_orbital": {"eV": 5.52, "percent_on_the_guest": 4}}, "-2": {"nearest_atoms_Å": {"O": [2.14, 2.14, 2.14, 2.24, 2.24, 2.24]}, "guest_off_its_site_Å": 0.02, "the_cell's_moment_μB": 0, "highest_filled_orbital": {"eV": 0.07, "percent_on_the_guest": 1}, "lowest_empty_orbital": {"eV": 5.54, "percent_on_the_guest": 0}}}}, "DD-RSH-CAM": {"moments_and_shares": "Hirshfeld's and Voronoi's, in our DFT code", "nearest_atoms_of_the_replaced_atom_Å": {"O": [1.9, 1.9, 1.91, 2.06, 2.06, 2.06]}, "by_charge": {"+4": {"is_settled": false, "nearest_atoms_Å": {"O": [2.05, 2.12, 2.16, 2.29, 2.35, 2.61]}, "guest_off_its_site_Å": 0.18, "largest_move_of_a_host_atom_Å": 1.86, "the_cell's_moment_μB": 2, "moment_on_the_guest_μB": 0.01, "highest_filled_orbital": {"eV": 0.02, "percent_on_the_guest": 0}, "lowest_empty_orbital": {"eV": 4.26, "percent_on_the_guest": 1}}, "+3": {"nearest_atoms_Å": {"O": [2.08, 2.08, 2.15, 2.29, 2.32, 2.53]}, "guest_off_its_site_Å": 0.16, "largest_move_of_a_host_atom_Å": 2.07, "the_cell's_moment_μB": 1, "moment_on_the_guest_μB": 0.01, "highest_filled_orbital": {"eV": 0.0, "percent_on_the_guest": 0}, "lowest_empty_orbital": {"eV": 4.35, "percent_on_the_guest": 2}}, "+2": {"nearest_atoms_Å": {"O": [2.09, 2.09, 2.15, 2.23, 2.33, 2.52]}, "guest_off_its_site_Å": 0.12, "largest_move_of_a_host_atom_Å": 2.07, "the_cell's_moment_μB": 0, "highest_filled_orbital": {"eV": 0.1, "percent_on_the_guest": 1}, "lowest_empty_orbital": {"eV": 6.68, "percent_on_the_guest": 2}}, "-1": {"nearest_atoms_Å": {"O": [2.14, 2.14, 2.17, 2.23, 2.23, 2.27]}, "guest_off_its_site_Å": 0.1, "largest_move_of_a_host_atom_Å": 0.36, "the_cell's_moment_μB": 1, "moment_on_the_guest_μB": 0.01, "highest_filled_orbital": {"eV": 0.04, "percent_on_the_guest": 1}, "lowest_empty_orbital": {"eV": 4.24, "percent_on_the_guest": 2}}, "-2": {"nearest_atoms_Å": {"O": [2.14, 2.15, 2.15, 2.24, 2.24, 2.25]}, "guest_off_its_site_Å": 0.01, "largest_move_of_a_host_atom_Å": 0.27, "the_cell's_moment_μB": 0, "highest_filled_orbital": {"eV": 0.05, "percent_on_the_guest": 1}, "lowest_empty_orbital": {"eV": 6.67, "percent_on_the_guest": 0}}}}}, "structure": {"host": {"relaxed_in": "r²SCAN", "relaxed_by": "our DFT code", "cell": {"a": 5.137, "c": 13.801}, "sites": [["Li", "6a", 0, 0, 0], ["Ta", "6a", 0, 0, 0.2171], ["O", "18b", 0.0471, 0.3436, 0.286]], "starting_structure": "a measured one from the Crystallography Open Database"}, "defect_in_r²SCAN": {"supercell_vectors_Å": [[5.137, -8.898, 0.0], [-5.137, -8.898, 0.0], [-5.137, -2.966, -9.201]], "the_16_nearest_atoms_from_the_guest_by_charge_Å": {"+2": [["O", -0.81, 1.61, 1.04], ["O", 0.89, 1.25, -1.41], ["O", 1.84, -0.25, 1.05], ["O", -1.64, -0.03, -1.48], ["O", 0.86, -1.83, -1.15], ["O", 0.52, -2.43, 0.15], ["Li", 0.08, 2.89, -0.7], ["Li", -0.08, -0.02, -3.12], ["Li", 2.81, -1.55, -0.64], ["Li", -2.67, -1.63, -0.99], ["Li", 2.56, 1.47, 1.59], ["Li", -2.61, 1.4, 1.66], ["O", 1.72, -2.94, 0.78], ["O", -3.38, -0.34, 0.92], ["O", 1.5, 3.09, 0.95], ["Ta", -0.07, 2.83, 2.29]], "-1": [["O", 1.83, -0.17, 1.04], ["O", -1.12, -1.48, 1.04], ["O", 0.75, -1.46, -1.42], ["O", 0.88, 1.44, -1.42], ["O", -1.69, 0.12, -1.42], ["O", -0.94, 1.71, 1.07], ["Li", -0.03, 0.06, -2.92], ["Li", 2.57, -1.45, -0.63], ["Li", -2.59, -1.46, -0.63], ["Li", 0.0, 3.06, -0.81], ["Li", -0.02, -2.95, 1.66], ["Li", 2.55, 1.52, 1.63], ["Li", -2.75, 1.51, 1.7], ["O", 1.51, 3.13, 0.98], ["O", 1.92, -2.92, 0.99], ["O", -3.53, -0.18, 0.99]], "-2": [["O", 1.87, -0.18, 0.98], ["O", -0.78, 1.72, 0.98], ["O", -1.1, -1.54, 0.98], ["O", 0.91, 1.4, -1.48], ["O", -1.67, 0.09, -1.48], ["O", 0.76, -1.49, -1.48], ["Li", 0.0, 0.0, -2.94], ["Li", -0.03, 2.95, -0.69], ["Li", -2.54, -1.5, -0.7], ["Li", 2.57, -1.45, -0.7], ["Li", 0.0, -2.99, 1.59], ["Li", 2.59, 1.5, 1.59], ["Li", -2.58, 1.5, 1.6], ["O", 1.91, -2.91, 0.92], ["O", 1.57, 3.11, 0.93], ["O", -3.48, -0.19, 0.93]]}}}, "notes": {"on all the methods": ["Charges from +4 to −2 were calculated, in a supercell of 80 atoms whose images lie 10.3 Å apart. There, at one mean-value k-point, away from Γ, VASP relaxed 135 defect structures with PBEsol, and then, with r²SCAN, the best at each charge that the defect held. A relaxation stops, often at its first step in the second functional, once it is predicted to gain under 4 meV more in the first or 8 meV in the second (16 after its first step), and that gain is counted. One that runs out of steps may have up to 50 meV left. The size correction (after Kumagai and Oba) uses a static permittivity of 34 to 39 by axis. Of the structures in PBEsol, 68 began from random distortions, at charges of +4, +3, +2, +1, 0, −1 and −2, and 37 of these came to no usable end. Where PBEsol left other forms near the best there, the lowest few were relaxed in r²SCAN too. Last, at +3, 16 in PBEsol began with two of the host's O atoms joined. That stage found no clearly lower state that is counted.", "This Er has no valence electron left to give once the defect's charge is −2, so at +2 the further holes are on the host's atoms.", "Only the nearest neighbours are listed, so longer bonds may be left out.", "Every value leaves out spin–orbit coupling, which in r²SCAN narrows the host's gap by 0.12 eV (3%).", "The host was relaxed with its symmetry kept. On a coarser k-mesh that both codes took, VASP's gap with the supercell's PAW files differs from our DFT code's in HSE06 by −0.098 eV (−1.8%), and in DD-RSH-CAM by −0.198 eV (−3.0%). The conduction-band bottom is set by our DFT code's gap, so depths below it from VASP's cells would change by as much against VASP's own.", "DD-RSH-CAM's share of exact exchange comes from the electronic permittivity in r²SCAN, and wasn't made self-consistent. Fitted to the screening in the random-phase approximation on r²SCAN's bands, its inverse range is 1.42 Å⁻¹.", "The search can still miss a lower structure. In 91 settled defects of a random sample, twelve further random starting structures at each charge that they held lowered the least energy at some Fermi level by over 0.1 eV in 11, in r²SCAN's first supercell. The median of those falls was 0.4 eV (17% of the gap), and the largest 1.9 eV. Counting unstable charges too, 27 of 424 states fell by over 0.1 eV. This record's values include no such further random structures.", "To scale any error here, 0.1 eV is 1.8% of this crystal's gap in HSE06. The tests and other runs of ours that the methods' notes cite mostly used earlier builds of the programs."], "on r²SCAN": ["Unless it is said below, a deep level stays put while those edges move, so its depth changes by that edge's shift.", "With r²SCAN, VASP also relaxed the states that are stable or nearly so in a larger supercell, of 190 atoms whose images lie 13.7 Å apart, and corrected them likewise. That changed their energies by +0.08 eV at +2, −0.04 eV at +1, 0.00 eV at 0, −0.03 eV at −1, −0.08 eV at −1 with the hole trapped and −0.04 eV at −2. The results include those changes, while the structures and the relaxation that follows a capture are the first cell's. Any other charge takes the change of the nearest one that was repeated without a trapped carrier. Counting from the valence-band top, the first cell alone gave (+2/−1) at 1.19 eV; (−1/−2) at 1.30 eV.", "The level (+2/−1) takes more than one electron at once (negative U), and there the charge +1 lies 0.26 eV higher and 0 lies 0.49 eV higher. At the level (−1/−2) the hole is localised on a single O (one with 1 Er, 2 Li and 1 Ta neighbours). Its energy is taken from the orbital that it empties, in the distorted cell with that orbital filled, since r²SCAN would spread it out, and moves with the valence-band top from r²SCAN to HSE06.", "At a charge of −2, it has 6 O at 2.12 to 2.24 Å, where Ta had 6 O at 1.91 to 2.07 Å. At a charge of +2, it has 6 O at 2.08 to 2.48 Å, where Ta had 6 O at 1.91 to 2.07 Å, and one O atom has moved 2.0 Å off its site, and two O have formed a bond of 1.45 Å. At a charge of −1 the defect has the localised hole. 73% of its orbital is on one O, with 8% on another O nearby. The first O's bond to Ta, of 1.90 Å, lengthens by 0.22 Å, its 2 bonds to Li, of 1.92 to 2.21 Å, lengthen by between 0.01 and 0.30 Å, and its bond to Er, of 2.13 Å, lengthens by 0.10 Å.", "At a charge of 0 it or the atoms near it can rearrange, but the best such structure that was found misses being stable by 0.49 eV where it comes nearest: it has 6 O at 2.07 to 2.33 Å, where Ta had 6 O at 1.91 to 2.07 Å, and one O atom has moved 1.8 Å off its site, and two O have formed a bond of 1.51 Å.", "At a charge of +2 the defect can capture an electron from the conduction-band bottom, which frees 4.04 eV. The atoms then move, by 5.5 amu^½ Å in mass-weighted distance, and give 3.44 eV to phonons, so the emission peaks at 0.61 eV. Of that relaxation, 0.37 eV is the correction for the cell's size, mostly for the ions' polarisation beyond it. The motion and its forces are only those within the cell. By the forces that set off that motion, the phonons' mean energy is 47 meV, and so the Huang–Rhys factor is 74. That makes the band 0.94 eV wide at half its height in the cold, and 1.11 eV at 300 K. The two states' parabolas cross 0.03 eV up, which is the classical barrier to capture without light. Any error in HSE06's gap passes into these energies. This capture is at the level (+2/+1), 1.39 eV above the valence-band top and 4.04 eV below the conduction-band bottom. That isn't among the levels above, since the state at a charge of +1 misses being stable by 0.26 eV where it comes nearest. In that state, with one unpaired electron and 66% of the atoms' spin on two O, it has 6 O at 2.05 to 2.31 Å, where Ta had 6 O at 1.91 to 2.07 Å, and one O atom has moved 1.8 Å off its site, and two O have formed a bond of 1.40 Å. Stiff modes rule the phonons' mean energy, so the Huang–Rhys factor is a lower bound. This isn't the light of a transition within Er's own d or f shells, which wasn't calculated. By these energies so much of what the capture frees goes to phonons that it would hardly give light, so its peak and width are only for information. In our tests of an earlier version of this method in GaN, emission peaks were 0.15 to 0.9 eV too low, or 4 to 26% of its gap.", "The 4f electrons of Er are held in the core, so any band edge, level or trapping that they would bring is left out.", "These further numbers aren't settled. A state at a charge of +3 isn't counted, since this method can't put a further, loosely held hole on the same footing as the trapped first one. If it is counted, then by r²SCAN's own states, at +4, +3, +2, +1, 0, −1 and −2, without the trapped one, (+3/+2) lies 0.90 eV above the valence-band top.", "By this method a hole also traps itself in the perfect crystal, by 0.79 eV, so no more than the rest of its depth binds it to the defect.", "O₂ is taken as no richer than at 1000 K and 1 bar, and all else is at 0 K. With the Fermi level less than 1.98 eV below the conduction-band bottom its energy is below zero, so it would form until it had pushed the Fermi level back.", "In such a compound of Ta, HSE06's gap may be too wide as well as too narrow, and the levels' depths err with it. The edges' error also passes into the formation energies of charged states, and of those with a shallow or localised carrier.", "At a charge of +2, some of the holes are in a bond between the host's own O atoms. In r²SCAN the lowest such bond that we found in the perfect crystal, calculated likewise, has its own level (+2/0) 0.78 eV above the valence-band top. To move two of the defect's holes into one far away would cost 1.21 eV at +2. The perfect crystal wasn't tried with several such bonds, which may attract each other, so a level at which a second one forms may still be the host's.", "The chemical potentials rest on energies at 0 K in r²SCAN, by our DFT code, of the elements, the host and any competing phases, each relaxed within its symmetry and searched for lower magnetic states in small cells. Those phases were picked from lists of known and predicted crystals by earlier calculations and learned potentials' estimates, so one may have been missed. Unmeasured cells that seem to be only the host with a little of the guest weren't counted.", "In our DFT code's runs too the 4f electrons of Er were held in the core, which can put a potential that is counted from the metal some tenths of an eV off.", "Between the charges +2 and −2 this Er's Bader charge changes by only 0.01 e, so the carriers that make that difference probably lie mostly on the host's atoms."], "on HSE06": ["Our DFT code then relaxed the perfect cell and nine of the defect's structures in HSE06, on the same lattice. The perfect cell's atoms moved by up to 0.02 Å, which gained 0.08 eV, and the defect's structures were given the same moves beforehand. The valence-band top and the gap of 5.43 eV are HSE06's by our DFT code for the crystal's own cell, whose atoms were relaxed likewise, but on a k-mesh and with its symmetry kept. That narrowed the gap by 0.01 eV.", "At a charge of +4 the last holes include some on the host's atoms, up to 4.7 Å from the guest. Their level of 0.23 eV is hardly deeper, if at all, than that of a hole in the perfect crystal, which we estimate at 0.59 eV. So that charge isn't counted. Whether a charge more positive than +3 is stable isn't known.", "At each structure's end our DFT code searched for a lower electronic state, with the net spin free. The atoms were held in that search, so it can miss a state that is lower only once they have moved. For the states that count it found none more than 0.03 eV lower.", "At a charge of −1 the defect was also relaxed from the structure and spin that it has in DD-RSH-CAM, which gave no clearly lower state that it holds tightly.", "With r²SCAN, VASP also relaxed the states that are stable or nearly so in a larger supercell, of 190 atoms whose images lie 13.7 Å apart, and corrected them likewise. That changed their energies by +0.08 eV at +2, −0.04 eV at +1, 0.00 eV at 0, −0.08 eV at −1 and −0.04 eV at −2. HSE06 wasn't run in that cell, and its energies at those charges are given the same changes. Any other charge takes the change of the nearest one that was repeated without a trapped carrier. Where its own hole is spread and not trapped, that state takes the change of the one without it.", "As the Fermi level rises through the gap, the defect's charge seems to go from +4 to +3, then +2, then −2. (+4/+3) isn't settled, and came out 0.23 eV above the valence-band top and 5.20 eV below the conduction-band bottom. (+3/+2) lies 0.91 eV above the valence-band top and 4.52 eV below the conduction-band bottom. (+2/−2) lies 1.32 eV above the valence-band top and 4.10 eV below the conduction-band bottom. It takes more than one electron at once (negative U), and there the charge +1 lies 0.16 eV higher, 0 lies 0.39 eV higher and −1 lies 0.22 eV higher.", "Counting from the valence-band top, the study from r²SCAN's energies, in HSE06's gap of 5.44 eV on r²SCAN's structure, has (+2/−1) at 1.13 eV; (−1/−2) at 1.33 eV. That study's energy at a charge of −1 isn't plain r²SCAN's, whose self-interaction tends to spread a carrier. The trapped hole's energy is taken from its orbital, as calculated in the same structure without that carrier.", "At a charge of −2, it has 6 O at 2.14 to 2.24 Å, where Ta had 6 O at 1.90 to 2.07 Å. At a charge of +2, it has 6 O at 2.09 to 2.51 Å, where Ta had 6 O at 1.90 to 2.07 Å, and one O atom has moved 2.0 Å off its site, and two O have formed a bond of 1.41 Å. At a charge of +3, with one unpaired electron and 81% of the atoms' spin on one O, it has 6 O at 2.08 to 2.51 Å, where Ta had 6 O at 1.90 to 2.07 Å, and one O atom has moved 2.0 Å off its site, and two O have formed a bond of 1.40 Å. At a charge of +4, with two unpaired electrons and 81% of the atoms' spin on two O, it has 5 O at 2.05 to 2.35 Å, where Ta had 6 O at 1.90 to 2.07 Å (of which 1 O is now 2.57 Å away), and one O atom has moved 1.8 Å off its site, and two O have formed a bond of 1.41 Å.", "At a charge of 0 it can rearrange, but the best such structure that was found misses being stable by 0.39 eV where it comes nearest: it has 6 O at 2.07 to 2.33 Å, where Ta had 6 O at 1.90 to 2.07 Å, and one O atom has moved 1.8 Å off its site, and two O have formed a bond of 1.47 Å.", "The defect's own relaxation in HSE06 gained 0.66 eV at +4, 0.13 eV at +3, 0.14 eV at +2, 0.29 eV at +1, 0.06 eV at 0, 0.05 eV at −1 and 0.03 eV at −2. With self-interaction taken out, the study in r²SCAN traps a hole 1.33 eV from the valence-band top, at a charge of −1. Methods can differ by half an eV or more on such a carrier, even on one structure.", "The following capture's numbers are only for information, and aren't settled, since one of its two states isn't counted as stable. Of that relaxation, 0.39 eV is the correction for the cell's size, mostly for the ions' polarisation beyond it. The motion and its forces are only those within the cell. That makes the band 0.72 eV wide at half its height in the cold, and 1.10 eV at 300 K. The two states' parabolas cross 0.00 eV up, which is the classical barrier to capture without light. Any error in HSE06's gap passes into these energies. That isn't among the levels above, since the state at a charge of +1 misses being stable by 0.16 eV where it comes nearest. In that state, with one unpaired electron and 90% of the atoms' spin on two O, it has 6 O at 2.04 to 2.32 Å, where Ta had 6 O at 1.90 to 2.07 Å, and lies 0.3 Å off the site, and one O atom has moved 1.4 Å off its site, and two O have formed a bond of 1.31 Å.", "The 4f electrons of Er are held in the core, so any band edge, level or trapping that they would bring is left out. That near the valence-band top, and at so high a charge, (+4/+3) may not lie in the gap at all, given the error of the correction for the cell's size.", "In such a compound of Ta, HSE06's gap may be too wide as well as too narrow, and the levels' depths err with it.", "The search can miss holes that are trapped on separate anions, and the hybrid was given a further start for them only where its notes say so, on one choice of atoms. So a state with several holes may lie lower than any here, by some tenths of an eV or more, which would move or add levels on the valence band's side.", "At a charge of +3 or +2, some of the holes are in a bond between the host's own O atoms. In HSE06 the lowest such bond that we found in the perfect crystal, calculated likewise, has its own level (+2/0) 0.88 eV above the valence-band top. To move two of the defect's holes into one far away would cost 0.57 eV at +3 (by that bond's energy in the first supercell) and 1.27 eV at +2. The perfect crystal wasn't tried with several such bonds, which may attract each other, so a level at which a second one forms may still be the host's."], "on DD-RSH-CAM": ["Our DFT code then relaxed the perfect cell and nine of the defect's structures in DD-RSH-CAM, on the same lattice. The perfect cell's atoms moved by up to 0.04 Å, which gained 0.30 eV, and the defect's structures were given the same moves beforehand. The valence-band top and the gap of 6.54 eV are DD-RSH-CAM's by our DFT code for the crystal's own cell, whose atoms were relaxed likewise, but on a k-mesh and with its symmetry kept. That narrowed the gap by 0.01 eV. DD-RSH-CAM's share of exact exchange falls from 100% at short range to 22% at long range, which is the inverse of the crystal's electronic permittivity, and is half way between at 0.3 Å. Where a band edge is made of d levels whose shell isn't full, DD-RSH-CAM's gap can be far too wide: by 1 to 3 eV in the monoxides from MnO to NiO (Liu et al., 2020, J. Phys.: Condens. Matter 32, 015502). In our tests it is 0.7 eV too wide in TiO₂, whose shell is empty, and in LiCoO₂, whose cobalt has no moment, it is 6.5 eV where HSE06 gives 4.2.", "At a charge of +4 the last holes include some on the host's atoms, up to 4.7 Å from the guest. Their level of 1.29 eV is hardly deeper, if at all, than that of a hole in the perfect crystal, which we estimate at 1.61 eV. So that charge isn't counted. Whether a charge more positive than +3 is stable isn't known.", "At each structure's end our DFT code searched for a lower electronic state, with the net spin free. The atoms were held in that search, so it can miss a state that is lower only once they have moved. For the states that count it found none more than 0.03 eV lower.", "At a charge of −1 the defect was also relaxed from the structure and spin that it has in HSE06, which gave no clearly lower state that it holds tightly.", "With r²SCAN, VASP also relaxed the states that are stable or nearly so in a larger supercell, of 190 atoms whose images lie 13.7 Å apart, and corrected them likewise. That changed their energies by +0.08 eV at +2, −0.04 eV at +1, 0.00 eV at 0, −0.08 eV at −1 and −0.04 eV at −2. DD-RSH-CAM wasn't run in that cell, and its energies at those charges are given the same changes. Any other charge takes the change of the nearest one that was repeated without a trapped carrier. Where its own hole is spread and not trapped, that state takes the change of the one without it.", "As the Fermi level rises through the gap, the defect's charge seems to go from +4 to +3, then +2, then −1, then −2. (+4/+3) isn't settled, and came out 1.29 eV above the valence-band top and 5.25 eV below the conduction-band bottom. (+3/+2) lies 1.95 eV above the valence-band top and 4.60 eV below the conduction-band bottom. (+2/−1) lies 2.13 eV above the valence-band top and 4.41 eV below the conduction-band bottom. It takes more than one electron at once (negative U), and there the charge +1 lies 0.08 eV higher and 0 lies 0.40 eV higher. (−1/−2) lies 2.14 eV above the valence-band top and 4.41 eV below the conduction-band bottom.", "Counting from the valence-band top, the study from r²SCAN's energies, in HSE06's gap of 5.4 eV, has (+2/−1) at 1.13 eV; (−1/−2) at 1.33 eV. That puts (+2/−1) 4.30 eV and (−1/−2) 4.11 eV below HSE06's conduction-band bottom. That study's energy at a charge of −1 isn't plain r²SCAN's, whose self-interaction tends to spread a carrier. The trapped hole's energy is taken from its orbital, as calculated in the same structure without that carrier.", "At a charge of −2, it has 6 O at 2.14 to 2.25 Å, where Ta had 6 O at 1.90 to 2.07 Å. At a charge of −1, with one unpaired electron and 85% of the atoms' spin on one O, it has 6 O at 2.14 to 2.27 Å, where Ta had 6 O at 1.90 to 2.07 Å. At a charge of +2, it has 6 O at 2.09 to 2.52 Å, where Ta had 6 O at 1.90 to 2.07 Å, and one O atom has moved 2.1 Å off its site, and two O have formed a bond of 1.39 Å. At a charge of +3, with one unpaired electron and 86% of the atoms' spin on one O, it has 6 O at 2.08 to 2.53 Å, where Ta had 6 O at 1.90 to 2.07 Å, and one O atom has moved 2.1 Å off its site, and two O have formed a bond of 1.38 Å. At a charge of +4, with two unpaired electrons and 85% of the atoms' spin on two O, it has 5 O at 2.05 to 2.35 Å, where Ta had 6 O at 1.90 to 2.07 Å (of which 1 O is now 2.61 Å away), and one O atom has moved 1.9 Å off its site, and two O have formed a bond of 1.39 Å.", "At a charge of 0 it can rearrange, but the best such structure that was found misses being stable by 0.40 eV where it comes nearest: it has 6 O at 2.08 to 2.34 Å, where Ta had 6 O at 1.90 to 2.07 Å, and one O atom has moved 1.9 Å off its site, and two O have formed a bond of 1.45 Å.", "The defect's own relaxation in DD-RSH-CAM gained 1.19 eV at +4, 0.34 eV at +3, 0.34 eV at +2, 0.42 eV at +1, 0.13 eV at 0, 0.22 eV at −1 and 0.07 eV at −2. With self-interaction taken out, the study in r²SCAN traps a hole 1.33 eV from the valence-band top, at a charge of −1. Methods can differ by half an eV or more on such a carrier, even on one structure.", "The following capture's numbers are only for information, and aren't settled, since one of its two states isn't counted as stable. Its luminescence isn't settled, since a carrier has a wide orbital, which in so small a cell gains too much by exchange with itself, so these numbers are only for information. Of that relaxation, 0.38 eV is the correction for the cell's size, mostly for the ions' polarisation beyond it. The motion and its forces are only those within the cell. That makes the band 0.70 eV wide at half its height in the cold, and 1.11 eV at 300 K. The two states' parabolas cross 0.00 eV up, which is the classical barrier to capture without light. Any error in DD-RSH-CAM's gap passes into these energies. That isn't among the levels above, since the state at a charge of +1 misses being stable by 0.08 eV where it comes nearest. In that state, with one unpaired electron and 93% of the atoms' spin on two O, it has 6 O at 2.05 to 2.31 Å, where Ta had 6 O at 1.90 to 2.07 Å, and lies 0.3 Å off the site, and one O atom has moved 1.4 Å off its site, and two O have formed a bond of 1.30 Å.", "The 4f electrons of Er are held in the core, so any band edge, level or trapping that they would bring is left out.", "The search can miss holes that are trapped on separate anions, and the hybrid was given a further start for them only where its notes say so, on one choice of atoms. So a state with several holes may lie lower than any here, by some tenths of an eV or more, which would move or add levels on the valence band's side.", "At a charge of +3 or +2, some of the holes are in a bond between the host's own O atoms. In DD-RSH-CAM the lowest such bond that we found in the perfect crystal, calculated likewise, has its own level (+2/0) 1.66 eV above the valence-band top. To move two of the defect's holes into one far away would cost 0.79 eV at +3 (by that bond's energy in the first supercell) and 1.33 eV at +2. The perfect crystal wasn't tried with several such bonds, which may attract each other, so a level at which a second one forms may still be the host's."]}, "run_times": ["HSE06 single point, with a search for lower states, in our DFT code, 2 runs (80 atoms): 482 to 1,229 s each on 8 vCPUs (AMD EPYC, Intel Xeon).", "HSE06 relaxation, with a search for lower states, in our DFT code, 11 runs (80 atoms): 239 to 6,019 s each on 8 vCPUs (AMD EPYC, Intel Xeon).", "HSE06 band edges of the host in our DFT code (10 atoms): 16 s on 16 vCPUs (AMD EPYC).", "HSE06 relaxation of the host's own cell in our DFT code (10 atoms): 72 s on 8 vCPUs (Intel Xeon).", "HSE06 band edges of the host in our DFT code (10 atoms): 183 s on 8 vCPUs (Intel Xeon).", "DD-RSH-CAM single point, with a search for lower states, in our DFT code, 2 runs (80 atoms): 613 to 1,597 s each on 8 vCPUs (AMD EPYC).", "DD-RSH-CAM relaxation, with a search for lower states, in our DFT code, 11 runs (80 atoms): 610 to 4,585 s each on 8 vCPUs (AMD EPYC, Intel Xeon).", "DD-RSH-CAM band edges of the host in our DFT code (10 atoms): 32 s on 16 vCPUs (AMD EPYC).", "DD-RSH-CAM relaxation of the host's own cell in our DFT code (10 atoms): 115 s on 8 vCPUs (AMD EPYC).", "DD-RSH-CAM band edges of the host in our DFT code (10 atoms): 120 s on 8 vCPUs (AMD EPYC).", "HSE06 single point of a reference in our DFT code, 2 runs (1 to 2 atoms): 27 to 30 s each on 8 vCPUs (AMD EPYC).", "r²SCAN single point, with a search for lower states, in our DFT code, 4 runs (80 atoms): 48 to 81 s each on 8 vCPUs (AMD EPYC, Intel Xeon).", "r²SCAN single point of a reference in our DFT code, 2 runs (1 to 2 atoms): 4 to 5 s each on 8 vCPUs (AMD EPYC)."]}